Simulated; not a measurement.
{"formula": "Ba3(BO3)2", "space_group": "R-3c", "property": "lattice thermal conductivity", "of": {"temperature_K": 300}, "method": {"name": "the phonons' Boltzmann equation by relaxation times, with three-phonon and isotope scattering, and wave-like tunnelling between branches, on forces from r²SCAN", "program": "The DFT code and phono3py 4.13, with our own scripts for the force constants", "known_error": "In our tests near 300 K, some in PBEsol, crystals that were too anharmonic for this method or had imaginary modes came out at 0.3 to 4 times the measured value."}, "notes": ["The crystal is taken as perfectly ordered, and any mixing of its elements on one kind of site, as in a solid solution, would usually lower the conductivity, and greatly if their masses differ widely.", "Wavevectors q are in the reciprocal axes of the conventional cell.", "The remaining notes are on the crystal's structure and ground state.", "The gap in r²SCAN is typically 20 to 30% too narrow, by our tests."], "caution": "Some of these results are doubtful; see the notes after them.", "structure": {"cell": {"a": 9.518, "c": 13.515}, "sites": [["Ba", "18e", 0.3487, 0, 0.25], ["B", "12c", 0, 0, 0.114], ["O", "36f", 0.0059, 0.1491, 0.3864]], "relaxed_in": "r²SCAN", "starting_structure": "a calculated one from the Materials Project"}, "values": {"conductivity_W_per_m_K": null}, "ground_state": {"method": "r²SCAN", "program": "dft", "energy_above_hull_meV_per_atom": 7, "magnetic_order": "none"}, "notes_on_the_results": {"notes": ["The conductivity isn't settled, since the fitted force constants give imaginary phonons, among them one of 12i cm⁻¹ at q = (1/6, 1/6, 0) (in the Brillouin zone of R-3c), with 75% of its kinetic energy on Ba and 21% on O, so the crystal may be unstable at 0 K in this method, though the error from the fit or the k-points can be as large in a soft mode.", "With the imaginary modes simply left out, phono3py gives 0.87 W/(m K) at 300 K, as a mean over directions, with principal values from 0.71 to 0.94. That is by relaxation times and tunnelling, and without four-phonon scattering. It may be far off, and counts as no value. In our test in DFT, five real crystals with modes of up to 110i cm⁻¹ came out at 0.3 to 1.9 times their measured conductivities.", "Its harmonic spectrum, by frozen waves, leaves it unsettled whether any mode is imaginary. The lowest came out at 10i cm⁻¹ at q = (1/5, 1/5, 0).", "The remaining notes are on the crystal's structure and ground state.", "The crystal lies 7 meV per atom above another structure of this formula, one from our own calculations in space group C2/c."]}, "run_times": {"this_property": ["Drawing of randomly displaced supercells: 2 s on 4 vCPUs (Intel Xeon).", "r²SCAN single point, 68 runs: from 5 s (66 atoms, 4 k-points) to 30 s (110 atoms, 4 k-points) on 16 vCPUs (AMD EPYC), summing to 15 min.", "r²SCAN DFPT permittivity and Born charges with their ground state (22 atoms, 32 k-points, further k-points of its own for the field's response): 12 s on 16 vCPUs (AMD EPYC).", "phono3py, harmonic phonons, after a fit of force constants to given forces (22 atoms, 375 q-points): 62 s on 16 vCPUs (AMD EPYC).", "phono3py, phonon Boltzmann transport by relaxation times with three-phonon scattering, after a fit of force constants to given forces (22 atoms, 375 q-points): 2.9 min on 16 vCPUs (AMD EPYC).", "Together these used 5.1 vCPU-hours."]}}